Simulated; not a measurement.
{"formula": "VCrRuGa", "space_group": "F-43m", "property": "orbital make-up of the electronic states", "method": {"name": "r²SCAN, with Löwdin's projections of the states", "program": "our DFT code", "known_error": "In our tests on 61 crystals, our DFT code and VASP agreed within 0.05 eV on a centre and 1 point on a share nine times in ten, but another choice of orbitals often changes a share by 10 to 60% of itself, and typically moves a centre by 0.1 eV, or by 0.3 for an early metal's d and 0.7 for a metal's p."}, "notes": ["Our DFT code projects the states on free atoms' orbitals, made orthogonal by Löwdin's method, and our own script averages over energy, so counts and shares are approximate.", "A shell's centre is the mean energy of the middle 80% of its filled states, over all its element's atoms, and its marks are the means around their 10% and 90% points. Its count includes its share of the bonds, so a formally empty shell has one too.", "Energies are from the Fermi level, and states are counted down to −12 eV, or −17 for V 3d, Cr 3d, Ga 4s and Ga 4p. A shell may have gaps between its marks, so its centre is a mean and needn't be a level. Weight in a distant band can pull a mark far out, and the centre too.", "Densities of states are of both spins, and are converged to about 5%, except beside narrow peaks and in dips. Those at the Fermi level are averaged over about 0.1 eV, so beside a steep edge they take in its tail.", "The rest of the states lies in shells that aren't named, such as most elements' outer s, or in no orbital, as between the atoms. Most metals' empty p shells aren't projected on, so their neighbours' counts and shares take in part of that weight.", "The remaining notes are on the crystal's structure and ground state.", "r²SCAN puts the magnetic metals Cr, Fe and Co too low in energy beside many of their compounds, so one that has been made can seem unstable, most of all where that element is among its competing phases.", "r²SCAN can give a metal moments that are too large, or that the real one lacks, and can choose the wrong order."], "values": {"filled_shells": {"V 3d": {"electrons_per_atom": 3.8, "centre_eV": -2.39, "lower_mark_eV": -4.5, "upper_mark_eV": -0.7}, "Cr 3d": {"electrons_per_atom": 5.1, "centre_eV": -2.42, "lower_mark_eV": -4.5, "upper_mark_eV": -1.1}, "Ru 4d": {"electrons_per_atom": 7.4, "centre_eV": -3.06, "lower_mark_eV": -4.9, "upper_mark_eV": -1.4}, "Ga 4s": {"electrons_per_atom": 1.1, "centre_eV": -7.79, "lower_mark_eV": -9.1, "upper_mark_eV": -2.9}, "Ga 4p": {"electrons_per_atom": 2.5, "centre_eV": -3.77, "lower_mark_eV": -5.7, "upper_mark_eV": -1.4}}, "states_at_the_fermi_level_per_eV_per_atom": 0.56, "mean_states_per_eV_per_atom_in_ranges_from_the_fermi_level": {"−1.5 to 0 eV": 0.51, "−0.3 to 0 eV": 0.43, "0 to 0.3 eV": 0.48, "0 to 1.5 eV": 1.04}, "shares_at_the_fermi_level_percent": {"Cr 3d": 32, "V 3d": 31, "Ru 4d": 24, "Ga 4p": 4, "Ga 4s": 2, "the rest": 6}, "states_at_the_fermi_level_per_eV_per_atom_of_its_element": {"V 3d": 0.7, "Cr 3d": 0.73, "Ru 4d": 0.54, "Ga 4s": 0.046, "Ga 4p": 0.1}}, "structure": {"cell": {"a": 5.991}, "sites": [["V", "4a", 0, 0, 0], ["Cr", "4c", 0.25, 0.25, 0.25], ["Ru", "4d", 0.75, 0.75, 0.75], ["Ga", "4b", 0.5, 0.5, 0.5]], "relaxed_in": "r²SCAN", "starting_structure": "a calculated one from the Open Quantum Materials Database"}, "ground_state": {"method": "r²SCAN", "program": "our DFT code", "energy_above_hull_meV_per_atom": 13, "magnetic_order": "ferrimagnetic"}, "notes_on_the_results": {"notes": ["Within 1.5 eV of the Fermi level the density of states, per eV and atom and averaged over about 0.1 eV, is highest (1.69) at +1.10 eV. Within 1.5 eV of the Fermi level it is lowest (0.21) at −0.75 eV."]}, "run_times": {"this_property": ["Our DFT code, r²SCAN single point with density of states (4 atoms, 10×10×10 k-mesh, 19×19×19 k-mesh for the density of states, spin-polarised): 33 s on 4 vCPUs (AMD EPYC)."]}}